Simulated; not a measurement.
{"material": "amorphous SrTiO₃", "defect": "interstitial N", "method": "These results are calculated by density functional theory, in the hybrid HSE06 unless a key names another functional. The film is modelled by 6 periodic cells, with no surface, which were chosen from 8 for a low energy and a wide gap. First the learned potential PET-MAD-S 1.6 quenched them from the melt at about 60 K/ps, with springs to keep hot anions from pairing. r²SCAN then aged each by keeping whichever of over 100 local disturbances lowered it, and r²SCAN+rVV10 relaxed it to zero stress. Plain r²SCAN then relaxed its atoms once more. Each site is a random hollow of a cell. The film only relaxes about the defect, and isn't melted or annealed with it, so an impurity that was there during growth may be bonded otherwise. The search can move the defect by a bond or more, and to another place at each charge. Our plane-wave PAW DFT code relaxed each charge at fixed volume and spin, first in r²SCAN (500 eV) from distorted starts and from the neighbouring charges' structures, and then in HSE06 (450 eV) from the best of those, at Γ. Spin–orbit coupling and zero-point motion are left out. Charged cells have Kumagai and Oba's correction, and vertical levels that of Gake et al., both in our own code, with the film's dielectric constants from perturbation theory in r²SCAN, at Γ in one to three of its cells.", "known_error": "In our tests, mostly on vacancies, H and main-group guests in oxides and nitrides, a site's thermodynamic level in HSE06 moved by 0.05 eV in VASP at the same structures (root mean square), by 0.2 in a cell four times as large, and by 0.2 with 60% more starts, which moved a mean of six sites by 0.1. Most hardly moved, and a few by 1 eV or more. Those starts moved HSE06's vertical levels by 0.4 eV, and formation energies in both HSE06 and r²SCAN by 0.2, apart from two sites in Si₃N₄. Where we compared them, HSE06's gaps of such cells lay from about 1.5 eV under measured ones (SiO₂ and AlN) to about 1 over (Nb₂O₅), so whether a level near an edge is in a real film's gap isn't settled.", "check_against_measurements": "In HSE06, eleven vertical levels in amorphous oxides were 0.9 eV from measured absorption, photoemission and detrapping energies (root mean square), which misses our bar of 0.6, though an absorption also has the attraction that these leave out. The error in a change was 1.2 eV, against 2.1 for predicting none. HSE06's thermodynamic levels in two silicate glasses failed against redox potentials in melts: under 80% of pairs were in order, and changes were worse than predicting none. A melt compensates each charge and these cells don't, and the errors follow the defect's charge, by about 1 eV for each unit.", "definitions": "A level is the Fermi level at which two relaxed charges are equal in energy, whatever barrier lies between them. A vertical level keeps the atoms of its first charge, and has no attraction between electron and hole. Each method's edges are its own highest filled and lowest empty levels of the same cell with nothing added. They can be tail states, and they and the film's own traps can lie on the miscoordinated atoms that a fast quench leaves. U is the level at which a charge gains an electron less that at which it loses one. It is given only at sites where every carrier is on or beside the defect, so its mean needn't be the difference of the mean levels. A carrier counts as spread if under about half of it lies in a sphere of 15 atoms' volume. So small a cell can't hold a shallow, hydrogen-like state. A state with no unpaired electron is spin-restricted. Each method has its own state of each charge, which is the lowest that it found, except that one with a spread carrier has to be 0.7 eV lower to count, and one with a carrier trapped elsewhere 0.5 eV. Charges that weren't tried can be lower, as the film itself can trap further carriers. A bond is any contact within 0.45 Å of the covalent radii's sum that no third atom bridges at over 80°. Formation energies have the Fermi level at the method's own valence edge, and exchange atoms with N₂ molecules. They leave out what the glass itself gained, where undoing the defect shows a gain. An atom's spin or share is that in its Voronoi cell.", "charges_tried": ["+1", "0", "−1", "−2", "−3"], "site": "5 of 6", "place_angstrom": [10.57, 6.35, 5.77], "the_host_cells_atoms_by_number_of_bonds_in_r2scan": {"O": {"3": 14, "4": 40, "5": 9}, "Sr": {"4": 1, "6": 6, "7": 7, "8": 6, "9": 1}, "Ti": {"4": 6, "5": 13, "6": 2}}, "structure_before_relaxing_made_from_the_r2scan_host": {"lattice_angstrom": [[11.443, -0.013, 0.258], [-0.013, 11.755, 0.072], [0.257, 0.072, 11.609]], "positions_angstrom": {"O1": [4.34, 10.7, 6.06], "O2": [10.45, 4.38, 7.24], "O3": [7.35, 6.31, 5.52], "O4": [7.65, 3.07, 11.07], "O5": [8.43, 11.63, 3.08], "O6": [7.94, 4.73, 8.48], "O7": [0.7, 8.06, 2.17], "O8": [5.87, 0.9, 9.44], "O9": [1.6, 5.86, 6.23], "O10": [5.64, 9.7, 1.68], "O11": [1.73, 10.76, 7.33], "O12": [8.86, 8.79, 3.14], "O13": [4.1, 3.38, 1.82], "O14": [6.1, 6.74, 1.42], "O15": [4.25, 10.27, 8.9], "O16": [2.01, 8.02, 4.52], "O17": [1.62, 9.99, 0.01], "O18": [11.07, 3.3, 2.22], "O19": [4.12, 8.38, 11.64], "O20": [3.61, 1.68, 7.8], "O21": [8.29, 1.1, 8.62], "O22": [6.29, 0.63, 0.4], "O23": [1.92, 2.21, 3.44], "O24": [10.92, 5.05, 10.88], "O25": [8.32, 4.06, 1.99], "O26": [9.1, 7.48, 9.55], "O27": [6.93, 8.7, 7.88], "O28": [6.78, 1.25, 5.83], "O29": [1.42, 7.29, 11.26], "O30": [10.83, 2.08, 9.35], "O31": [1.5, 4.2, 8.92], "O32": [3.28, 1.31, 10.6], "O33": [2.77, 9.96, 2.52], "O34": [6.41, 3.87, 4.33], "O35": [11.38, 11.18, 10.35], "O36": [10.83, 11.77, 7.63], "O37": [3.12, 6.99, 1.96], "O38": [9.72, 2.62, 4.62], "O39": [10.05, 9.52, 0.48], "O40": [3.29, 8.16, 7.22], "O41": [9.75, 6.94, 1.4], "O42": [9.05, 0.6, 10.99], "O43": [6.82, 9.38, 10.59], "O44": [9.16, 10.25, 9.05], "O45": [3.76, 3.14, 5.32], "O46": [4.75, 3.79, 9.49], "O47": [4.45, 5.95, 5.08], "O48": [1.23, 6.91, 8.7], "O49": [-0.01, 8.61, 6.85], "O50": [5.95, 3.65, 6.85], "O51": [1.03, 10.86, 4.77], "O52": [1.07, 2.55, 6.78], "O53": [9.89, 10.51, 5.44], "O54": [0.07, 0.87, 0.72], "O55": [2.14, 4.75, 11.5], "O56": [11.34, 10.33, 2.57], "O57": [6.95, 10.01, 5.02], "O58": [4.85, 1.55, 3.76], "O59": [4.7, 8.03, 3.62], "O60": [6.16, 5.99, 10.2], "O61": [2.41, 4.99, 3.53], "O62": [5.42, 6.05, 7.55], "O63": [10.15, 5.37, 3.9], "Sr64": [5.04, 10.84, 3.7], "Sr65": [5.62, 8.16, 5.9], "Sr66": [10.92, 0.76, 3.5], "Sr67": [7.92, 6.43, 3.09], "Sr68": [4.25, 5.22, 0.27], "Sr69": [1.53, 0.77, 8.87], "Sr70": [3.31, 4.34, 7.3], "Sr71": [9.17, 6.46, 7.28], "Sr72": [0.46, 4.13, 4.95], "Sr73": [6.42, 2.5, 1.97], "Sr74": [8.48, 2.77, 6.85], "Sr75": [2.6, 0.95, 5.59], "Sr76": [4.97, 7.93, 9.34], "Sr77": [6.53, 11.28, 7.51], "Sr78": [7.78, 10.48, 0.9], "Sr79": [8.44, 5.74, 11.17], "Sr80": [11.22, 8.72, 9.87], "Sr81": [4.69, 10.92, 11.26], "Sr82": [1.95, 2.4, 0.84], "Sr83": [0.48, 5.67, 1.74], "Sr84": [10.16, 2.73, 11.69], "Ti85": [7.4, 1.41, 10.54], "Ti86": [1.54, 7.42, 6.98], "Ti87": [4.41, 1.97, 9.35], "Ti88": [3.33, 3.31, 3.5], "Ti89": [9.64, 3.79, 3.23], "Ti90": [9.81, 0.26, 9.21], "Ti91": [7.98, 8.91, 9.33], "Ti92": [11.54, 3.4, 8.27], "Ti93": [1.34, 9.54, 3.39], "Ti94": [11.37, 10.42, 6.56], "Ti95": [3.36, 10.01, 7.39], "Ti96": [6.2, 4.89, 8.77], "Ti97": [5.63, 2.43, 5.22], "Ti98": [8.51, 10.29, 4.24], "Ti99": [2.12, 8.31, 0.69], "Ti100": [4.94, 8.05, 1.75], "Ti101": [3.2, 6.8, 3.87], "Ti102": [0.03, 10.91, 0.3], "Ti103": [1.11, 5.52, 10.19], "Ti104": [10.31, 8.51, 1.99], "Ti105": [5.98, 5.17, 5.72], "N106": [10.57, 6.35, 5.77]}}, "gap_in_hse06_ev": 4.97, "gap_in_r2scan_ev": 3.64, "levels": [{"charges": "+1/0", "above_valence_edge_in_hse06_ev": 2.33, "below_conduction_edge_in_hse06_ev": 2.64, "above_valence_edge_in_r2scan_ev": 1.56}, {"charges": "0/−1", "above_valence_edge_in_hse06_ev": 3.16, "below_conduction_edge_in_hse06_ev": 1.81, "above_valence_edge_in_r2scan_ev": 2.36}, {"charges": "−1/−2", "above_valence_edge_in_hse06_ev": 3.83, "below_conduction_edge_in_hse06_ev": 1.14, "above_valence_edge_in_r2scan_ev": 2.8}, {"charges": "−2/−3", "above_valence_edge_in_hse06_ev": 2.62, "below_conduction_edge_in_hse06_ev": 2.35, "above_valence_edge_in_r2scan_ev": 1.96}, {"charges": "−1/−3", "above_valence_edge_in_hse06_ev": 3.22, "below_conduction_edge_in_hse06_ev": 1.74, "above_valence_edge_in_r2scan_ev": 2.38}], "vertical_levels": [{"from_charge": "+1", "to_charge": "0", "above_valence_edge_in_hse06_ev": 3.94, "below_conduction_edge_in_hse06_ev": 1.02}, {"from_charge": "0", "to_charge": "+1", "above_valence_edge_in_hse06_ev": 0.73, "below_conduction_edge_in_hse06_ev": 4.24}, {"from_charge": "0", "to_charge": "−1", "above_valence_edge_in_hse06_ev": 4.67, "below_conduction_edge_in_hse06_ev": 0.3}, {"from_charge": "−1", "to_charge": "0", "above_valence_edge_in_hse06_ev": 1.59, "below_conduction_edge_in_hse06_ev": 3.37}, {"from_charge": "−2", "to_charge": "−1", "above_valence_edge_in_hse06_ev": 0.99, "below_conduction_edge_in_hse06_ev": 3.97}, {"from_charge": "−2", "to_charge": "−3", "above_valence_edge_in_hse06_ev": 3.96, "below_conduction_edge_in_hse06_ev": 1.0}, {"from_charge": "−3", "to_charge": "−2", "above_valence_edge_in_hse06_ev": 1.37, "below_conduction_edge_in_hse06_ev": 3.59}], "u_by_charge_in_hse06_ev": {"0": 0.83, "−1": 0.67, "−2": -1.21}, "states_in_hse06": [{"charge": "+1", "unpaired_electrons": 2, "carriers": "on or beside the defect", "lowest_of_the_charges_tried_at_fermi_levels": "below 2.33 eV", "formation_energy_in_hse06_ev": 0.57, "formation_energy_in_r2scan_ev": 1.12, "correction_included_in_hse06_ev": 0.18, "bonds_of_the_added_N": "O at 1.24, Ti at 2.41, Sr at 2.67 Å", "new_bonds_between_anions": ["O48–N106 at 1.24 Å"], "atoms_with_most_spin": [{"atom": "N106", "spin": 1.23}, {"atom": "O48", "spin": 0.57, "from_the_added_atom_angstrom": 1.2, "bonds": "N at 1.24, Ti at 2.41, Sr at 2.64, Sr at 2.84 Å"}], "other_minima": [{"uncorrected_energy_over_this_in_hse06_ev": 0.26, "unpaired_electrons": 0}], "unpaired_electrons_tried_in_either_method": [0, 2], "starts": {"HSE06": 2, "r²SCAN": 24}, "largest_force_ev_per_angstrom": 0.02, "relaxed_positions_of_atoms_that_moved_over_0.15_angstrom": {"O1": [4.35, 10.85, 6.05], "O9": [1.5, 5.98, 6.3], "O24": [10.93, 4.96, 11.04], "O40": [3.32, 8.29, 6.94], "O48": [2.78, 6.58, 9.12], "O55": [2.1, 4.57, 11.66], "Sr82": [2.01, 2.26, 0.93], "Ti86": [1.63, 7.67, 6.38], "Ti103": [1.14, 5.38, 10.42], "N106": [13.2, 7.14, 8.99]}}, {"charge": "0", "unpaired_electrons": 1, "carriers": "on or beside the defect", "lowest_of_the_charges_tried_at_fermi_levels": "above 2.33 eV and below 3.16 eV", "formation_energy_in_hse06_ev": 2.89, "formation_energy_in_r2scan_ev": 2.68, "bonds_of_the_added_N": "O at 1.33, Ti at 2.17, Ti at 2.18, Sr at 2.66 Å", "new_bonds_between_anions": ["O48–N106 at 1.33 Å"], "atoms_with_most_spin": [{"atom": "N106", "spin": 0.67}, {"atom": "O48", "spin": 0.26, "from_the_added_atom_angstrom": 1.3, "bonds": "N at 1.33, Ti at 2.14, Sr at 2.60, Sr at 2.75 Å"}], "unpaired_electrons_tried_in_either_method": [1, 3], "starts": {"HSE06": 2, "r²SCAN": 29}, "largest_force_ev_per_angstrom": 0.012, "relaxed_positions_of_atoms_that_moved_over_0.15_angstrom": {"O40": [3.35, 8.27, 7.04], "O48": [2.73, 6.46, 9.12], "Ti86": [1.63, 7.58, 6.62], "N106": [13.01, 6.94, 8.95]}}, {"charge": "−1", "unpaired_electrons": 0, "carriers": "on or beside the defect", "lowest_of_the_charges_tried_at_fermi_levels": "above 3.16 eV and below 3.22 eV", "formation_energy_in_hse06_ev": 6.05, "formation_energy_in_r2scan_ev": 5.04, "correction_included_in_hse06_ev": 0.05, "bonds_of_the_added_N": "O at 1.45, Ti at 1.90, Ti at 2.13, Sr at 2.55 Å", "new_bonds_between_anions": ["O48–N106 at 1.45 Å"], "other_minima": [{"uncorrected_energy_over_this_in_hse06_ev": 0.23, "unpaired_electrons": 0}], "unpaired_electrons_tried_in_either_method": [0, 2], "starts": {"HSE06": 2, "r²SCAN": 35}, "largest_force_ev_per_angstrom": 0.043, "relaxed_positions_of_atoms_that_moved_over_0.15_angstrom": {"O31": [1.46, 4.01, 8.95], "O40": [3.37, 8.27, 7.04], "O48": [2.74, 6.36, 9.13], "Sr76": [4.8, 7.86, 9.29], "N106": [12.94, 6.99, 9.0]}}, {"charge": "−2", "unpaired_electrons": 1, "carriers": "on or beside the defect", "formation_energy_in_hse06_ev": 9.88, "formation_energy_in_r2scan_ev": 7.85, "correction_included_in_hse06_ev": 0.27, "bonds_of_the_added_N": "Ti at 1.89, Ti at 2.20, Sr at 2.65 Å", "atoms_with_most_spin": [{"atom": "N106", "spin": 0.81}, {"atom": "O48", "spin": 0.11, "from_the_added_atom_angstrom": 2.5, "bonds": "Ti at 1.80, Sr at 2.44, Sr at 2.55, Sr at 2.69 Å"}], "other_minima": [{"uncorrected_energy_over_this_in_hse06_ev": 0.2, "unpaired_electrons": 1}, {"uncorrected_energy_over_this_in_hse06_ev": 0.42, "unpaired_electrons": 1, "carriers": "some trapped elsewhere in the film"}], "unpaired_electrons_tried_in_either_method": [1], "starts": {"HSE06": 4, "r²SCAN": 26}, "largest_force_ev_per_angstrom": 0.039, "relaxed_positions_of_atoms_that_moved_over_0.15_angstrom": {"O2": [10.51, 4.53, 7.28], "O9": [1.96, 6.06, 5.78], "O11": [1.71, 10.9, 7.3], "O14": [5.86, 6.74, 1.62], "O16": [1.83, 8.2, 4.52], "O24": [11.01, 4.74, 10.21], "O31": [1.74, 3.78, 9.16], "O33": [2.66, 10.14, 2.56], "O37": [2.94, 7.07, 2.08], "O46": [5.0, 3.65, 9.49], "O48": [3.24, 5.98, 9.64], "O51": [0.93, 10.99, 4.73], "O52": [1.07, 2.78, 6.95], "O55": [2.05, 4.66, 11.72], "O59": [4.44, 8.14, 3.75], "Sr69": [1.5, 1.01, 8.86], "Sr70": [3.26, 4.46, 7.42], "Sr72": [0.49, 4.16, 5.09], "Sr75": [2.5, 1.11, 5.67], "Sr76": [4.83, 7.81, 9.36], "Sr79": [8.67, 5.59, 10.84], "Ti86": [1.57, 7.53, 6.74], "Ti92": [11.45, 3.66, 8.59], "Ti100": [4.75, 8.07, 1.89], "Ti101": [3.03, 6.8, 4.05], "Ti103": [1.6, 5.4, 10.1], "N106": [12.62, 6.69, 8.65]}}, {"charge": "−3", "unpaired_electrons": 0, "lowest_of_the_charges_tried_at_fermi_levels": "above 3.22 eV", "formation_energy_in_hse06_ev": 12.5, "formation_energy_in_r2scan_ev": 9.81, "correction_included_in_hse06_ev": 0.79, "bonds_of_the_added_N": "Ti at 1.81, Ti at 1.98, Sr at 2.46, Sr at 2.64 Å", "other_minima": [{"uncorrected_energy_over_this_in_hse06_ev": 0.08, "unpaired_electrons": 0}], "unpaired_electrons_tried_in_either_method": [0, 2], "starts": {"HSE06": 2, "r²SCAN": 18}, "largest_force_ev_per_angstrom": 0.02, "relaxed_positions_of_atoms_that_moved_over_0.15_angstrom": {"O2": [10.47, 4.22, 7.17], "O8": [5.86, 0.74, 9.52], "O9": [1.83, 5.54, 6.42], "O12": [8.96, 8.8, 3.27], "O15": [3.99, 10.29, 8.94], "O16": [2.07, 7.98, 4.34], "O20": [3.66, 1.54, 7.86], "O24": [10.91, 5.02, 11.05], "O26": [8.89, 7.54, 9.59], "O27": [6.69, 8.87, 7.92], "O31": [1.4, 3.86, 9.05], "O33": [2.8, 10.13, 2.6], "O36": [10.63, 11.78, 7.72], "O43": [6.68, 9.33, 10.66], "O44": [8.94, 10.32, 9.25], "O46": [4.96, 3.6, 9.5], "O48": [2.96, 6.05, 9.03], "O49": [-0.59, 8.93, 6.87], "O52": [1.08, 2.38, 6.76], "O53": [9.85, 10.9, 5.3], "O62": [5.55, 6.03, 7.48], "Sr68": [4.1, 5.22, 0.09], "Sr70": [3.38, 4.06, 7.48], "Sr71": [9.62, 6.45, 7.51], "Sr76": [4.78, 7.82, 9.29], "Sr80": [11.02, 8.77, 9.8], "Sr83": [0.38, 5.65, 1.58], "Ti86": [1.96, 6.76, 7.69], "Ti87": [4.45, 1.84, 9.41], "Ti91": [7.77, 8.94, 9.35], "Ti92": [11.54, 3.24, 8.21], "Ti94": [11.23, 10.49, 6.56], "N106": [11.86, 6.65, 8.89]}}]}